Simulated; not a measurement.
{"formula": "V2WIr3", "space_group": "P4/mmm", "property": "magnetic ground state among collinear orders", "method": {"name": "r²SCAN", "program": "dft", "known_error": "On metals of V to Ni other than oxides and halides in our tests, it told rightly whether a magnet has a net moment or is an antiferromagnet in 82 of 96, made strong magnets' net moments 14% too large on average, and gave moments to 13 of 22 that have no magnetic order. Its competing phases and elements may have used any of our builds. Put on one zero, their energies agreed within 0.13 meV per atom in nine of ten, but about one magnetic run in fifty ended in another state."}, "notes": ["The values leave out spin–orbit coupling."], "values": {"magnetic_order": "none", "kind_of_order_is_decided_in_this_method": true, "net_moment_μB_per_formula_unit": 0.0}, "structure": {"cell": {"a": 2.748, "c": 11.179}, "sites": [["V", "2g", 0, 0, 0.3376], ["W", "1a", 0, 0, 0], ["Ir", "1d", 0.5, 0.5, 0.5], ["Ir", "2h", 0.5, 0.5, 0.1741]], "relaxed_in": "r²SCAN", "starting_structure": "a calculated one from the Alexandria database"}, "ground_state": {"method": "r²SCAN", "program": "dft", "energy_above_hull_meV_per_atom": 41}, "notes_on_the_results": {"notes": ["Weak moments appear on a coarse mesh of k-points, but not on the finest."]}}